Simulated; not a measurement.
{"formula": "Rb4B9S9", "space_group": "P-1", "property": "electronic permittivity and Born charges", "method": {"name": "HSE06 perturbation theory, with the ions held, on the structure from r²SCAN", "program": "dft", "known_error": "In our tests of HSE06 on 19 crystals without moments, the electronic permittivity was typically 2% from the measured one, and at worst 35% too low."}, "notes": ["The indices and the reflectance, at normal incidence, hold well below the gap and above the vibrations, and the polarisability is by Clausius and Mossotti's relation. A single permittivity is a mean over directions, and the single index and the reflectance follow from the mean electronic permittivity. The principal indices are listed lowest first, and the birefringence is their spread.", "Tensors have x along a and y in the plane of a and b, and a Born tensor is that of the atom at its site's listed position, with a row for each direction of the field. An element's sites are numbered in the structure's order.", "The structure's stability wasn't tested in HSE06.", "The remaining notes are on the crystal's structure and ground state.", "The gap in r²SCAN is typically 20 to 30% too narrow, by our tests."], "caution": "Some of these results are doubtful; see the notes after them.", "values": {"electronic_permittivity": 3.3, "refractive_index": 1.82, "principal_refractive_indices": [1.772, 1.832, 1.849], "birefringence": 0.077, "reflectance_below_the_gap": 0.084, "electronic_polarisability_Å3_per_formula_unit": 51.6, "electronic_permittivity_tensor": [[3.32, 0.06, -0.05], [0.06, 3.26, 0.12], [-0.05, 0.12, 3.33]], "born_charges_e": [{"site": "Rb1", "mean": 1.19, "tensor": [[1.3, 0.11, 0.2], [-0.01, 1.29, 0.07], [0.07, 0.02, 1.0]]}, {"site": "Rb2", "mean": 1.22, "tensor": [[1.32, -0.11, -0.17], [-0.02, 1.06, -0.09], [-0.14, -0.18, 1.27]]}, {"site": "Rb3", "mean": 1.29, "tensor": [[1.16, 0, -0.06], [-0.09, 1.19, 0.08], [0.03, 0.26, 1.51]]}, {"site": "Rb4", "mean": 1.44, "tensor": [[1.43, 0, 0.06], [0.13, 1.59, -0.01], [0.08, -0.02, 1.3]]}, {"site": "B1", "mean": 1.22, "tensor": [[0.61, 0.15, 1.28], [0.08, 1.27, 0.33], [1.32, 0.46, 1.79]]}, {"site": "B2", "mean": 1.22, "tensor": [[1.9, 0.65, -0.33], [0.67, 1.38, -0.93], [-0.44, -0.99, 0.4]]}, {"site": "B3", "mean": 0.1, "tensor": [[0.5, 0.3, -0.17], [0.58, -0.05, -0.09], [-0.36, -0.1, -0.15]]}, {"site": "B4", "mean": 0.1, "tensor": [[0.04, 0.37, 0.39], [0.19, -0.02, 0.3], [0.32, 0.55, 0.27]]}, {"site": "B5", "mean": 0.25, "tensor": [[0.3, -0.02, 0.56], [0.1, -0.22, 0.12], [0.58, -0.06, 0.66]]}, {"site": "B6", "mean": 1.27, "tensor": [[0.77, -1.15, -0.86], [-1.08, 1.29, 0.41], [-0.82, 0.4, 1.74]]}, {"site": "B7", "mean": 0.24, "tensor": [[0.07, 0.56, -0.34], [0.39, 0.54, -0.41], [-0.21, -0.39, 0.12]]}, {"site": "B8", "mean": 0.24, "tensor": [[0.32, -0.54, -0.21], [-0.47, 0.45, 0.27], [-0.33, 0.45, -0.06]]}, {"site": "B9", "mean": 0.1, "tensor": [[0.06, -0.14, -0.53], [-0.22, -0.13, 0.49], [-0.32, 0.2, 0.38]]}, {"site": "S1", "mean": -1.57, "tensor": [[-1.43, -0.31, -0.7], [-0.22, -1.15, -0.34], [-0.7, -0.45, -2.14]]}, {"site": "S2", "mean": -1.52, "tensor": [[-1.79, -0.7, 0.33], [-0.7, -1.59, 0.33], [0.47, 0.42, -1.19]]}, {"site": "S3", "mean": -0.81, "tensor": [[-0.67, -0.34, 0.19], [-0.14, -1.1, 0.41], [0.08, 0.41, -0.66]]}, {"site": "S4", "mean": -0.84, "tensor": [[-0.76, 0.19, -0.48], [0.06, -0.65, 0], [-0.49, 0.18, -1.11]]}, {"site": "S5", "mean": -0.91, "tensor": [[-0.6, -0.24, -0.36], [-0.11, -1.22, -0.29], [-0.35, -0.49, -0.91]]}, {"site": "S6", "mean": -0.89, "tensor": [[-1.54, -0.1, 0.04], [-0.31, -0.7, 0.18], [0.21, 0.19, -0.44]]}, {"site": "S7", "mean": -1.55, "tensor": [[-1.54, 0.63, 0.65], [0.49, -1.51, -0.59], [0.45, -0.63, -1.61]]}, {"site": "S8", "mean": -0.92, "tensor": [[-0.65, 0.17, 0.42], [0.23, -0.66, -0.2], [0.29, 0.03, -1.46]]}, {"site": "S9", "mean": -0.85, "tensor": [[-0.81, 0.52, 0.11], [0.43, -1.06, -0.03], [0.27, -0.26, -0.7]]}]}, "structure": {"cell": {"a": 10.089, "b": 10.194, "c": 10.687, "alpha": 91.57, "beta": 104.69, "gamma": 109.38}, "sites": [["Rb", "2i", 0.1144, 0.376, 0.1305], ["Rb", "2i", 0.1446, 0.007, 0.3728], ["Rb", "2i", 0.253, 0.6226, 0.4716], ["Rb", "2i", 0.3188, 0.3808, 0.7529], ["B", "2i", 0.135, 0.8179, 0.6862], ["B", "2i", 0.1675, 0.763, 0.1444], ["B", "2i", 0.3315, 0.9667, 0.0179], ["B", "2i", 0.368, 0.8558, 0.9122], ["B", "2i", 0.373, 0.0245, 0.8721], ["B", "2i", 0.4253, 0.2609, 0.2532], ["B", "2i", 0.438, 0.8636, 0.0839], ["B", "2i", 0.4503, 0.1416, 0.0211], ["B", "2i", 0.4902, 0.041, 0.1489], ["S", "2i", 0.0171, 0.2604, 0.4508], ["S", "2i", 0.0231, 0.6593, 0.2033], ["S", "2i", 0.1514, 0.9105, 0.0534], ["S", "2i", 0.2152, 0.7121, 0.7982], ["S", "2i", 0.2209, 0.0121, 0.7246], ["S", "2i", 0.3394, 0.7246, 0.1707], ["S", "2i", 0.4038, 0.3754, 0.3661], ["S", "2i", 0.4057, 0.2915, 0.0794], ["S", "2i", 0.4738, 0.1076, 0.3053]], "relaxed_in": "r²SCAN", "starting_structure": "a measured one from the Crystallography Open Database"}, "ground_state": {"method": "r²SCAN", "program": "dft", "energy_above_hull_meV_per_atom": 0, "magnetic_order": "none"}, "notes_on_the_results": {"notes": ["Those differ slightly, which adds to the error of any difference between the runs, and can by itself fail a check.", "The field's k-mesh was a little too coarse. So HSE06's response is corrected by two thirds of the change that r²SCAN shows from that mesh to a converged one, since HSE06's electronic permittivity changed by about that share in our tests. Uncorrected, the mean electronic permittivity is 3.28."]}, "run_times": {"this_property": ["HSE06 single point (44 atoms, 4 k-points): 36 s on 16 vCPUs (Intel Xeon).", "HSE06 DFPT permittivity and Born charges with their ground state (44 atoms, 4 k-points): 21 min on 32 vCPUs (Intel Xeon).", "r²SCAN DFPT permittivity and Born charges with their ground state (44 atoms, 4 k-points): 3.2 min on 16 vCPUs (Intel Xeon).", "r²SCAN DFPT permittivity and Born charges with their ground state (44 atoms, 18 k-points, further k-points of its own for the field's response): 76 s on 16 vCPUs (AMD EPYC).", "Together these used 13 vCPU-hours."]}}